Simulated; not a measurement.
{"material": "amorphous B₄₄H₃₀N₂₆ at 2.040 g/cm³", "family": "covalent amorphous films", "design": {"base": "B", "second": "N", "second_percent": 26, "third": "H", "third_percent": 30, "fourth": null, "fourth_percent": 0, "packing": 77}, "nominal_atomic_percent": {"B": 44.0, "H": 30.0, "N": 26.0}, "method": "One cell of this glass, which learned potentials quenched from the melt and DFT then relaxed. One cell's values scatter about the glass's. Springs hindered gas molecules from forming while it was hot, and where there is Si they also hinder any O from bonding to C or H. The density is an input. So fast a quench leaves far more dangling bonds than a real film has, and the composition may really crystallise or unmix. VASP then calculated the cells in r²SCAN+rVV10 at one k-point, without spin. A cell counts as relaxed if no force is over 0.15 eV/Å. A learned potential proposes how the ions follow a strain or a field, and directions in which it slides are pinned. That can leave one cell's modulus a fifth too high. The moduli are Voigt's averages, an upper bound. Neighbours are counted within 0.4 Å of the sum of their covalent radii but not across four-membered rings, and their means are over the atoms other than hydrogen. The mean bond length averages each kind of bond's median, and leaves out bonds to hydrogen. The formation energy is from the elements' crystals and molecules, whose runs had their own cutoff and k-meshes, with no correction. The electrons' responses are plain r²SCAN's. The spectrum is of independent electrons on a finer mesh, with the empty bands raised by HSE06's shift. The index is at 633 nm, from ε∞ in a finite field, with that spectrum's dispersion. A defect's absorption can pull a cell's index below √ε∞.", "check_against_measurements": {"summary": "Against measurements on deposited films, at their measured densities, this method's mean error, and its root-mean-square error in a change, were: Young's modulus 15% high and 31% (9 cases, and 4 with no value); index 31% high and 76% (10 cases, and 7 with no value); dielectric constant κ 4% low and 23% (13 cases, and 1 with no value). Over amorphous materials of all sorts, they were 1% high and 2% for 50 bond lengths, and 1% high and 13% for 53 coordination numbers. The index did no better than predicting no change. No formation energy or thermal conductivity was compared.", "properties": {"Young's modulus": {"bar": "missed, with an error in a change of 31%, against a bar of 22% and 143% for predicting no change", "least_change_taken_as_resolved": "37%"}, "dielectric constant κ": {"bar": "missed, with an error in a change of 23%, against a bar of 15% and 40% for predicting no change", "least_change_taken_as_resolved": "27%"}, "mean bond length": {"bar": "missed, with an error in a change of 2.7% among films, against a bar of 2% and 22% for predicting no change", "least_change_taken_as_resolved": "4%"}, "mean coordination number": {"bar": "missed, with an error in a change of 13% (15% among films), against a bar of 10% and 69% for predicting no change", "least_change_taken_as_resolved": "17%"}}, "failed": {"refractive index": "an error in a change of 76%, against a bar of 3.5% and 18% for predicting no change"}}, "atoms_in_the_cell": {"B": 55, "H": 38, "N": 33}, "density_g_per_cm3": 2.04, "youngs_modulus_gpa": 162.651, "mean_coordination": 3.977, "mean_bond_length_angstrom": 1.583, "formation_energy_ev_per_atom": -0.497, "pressure_gpa": 6.323, "static_dielectric_constant": 5.903, "refractive_index": 2.132, "bulk_modulus_gpa": 123.51, "shear_modulus_gpa": 63.51, "electronic_dielectric_constant": 4.228, "hse06_gap_between_levels_at_gamma_ev": 2.254, "failures": [], "structure_from_the_learned_potential": {"cubic_cell_side_angstrom": 9.624, "positions_angstrom": {"B": [[7.645, 8.301, 1.267], [1.637, 5.586, 5.514], [2.456, 2.727, 8.516], [5.731, 4.512, 5.693], [7.98, 6.62, 6.894], [6.636, 1.279, 1.083], [7.113, 1.057, 6.394], [1.531, 0.98, 0.179], [8.449, 6.886, 3.372], [4.396, 4.801, 1.865], [4.073, 1.244, 0.201], [2.882, 4.947, 7.982], [0.63, 9.39, 4.998], [2.947, 8.677, 0.329], [0.488, 7.167, 3.922], [5.259, 2.217, 1.137], [4.375, 1.69, 4.869], [5.384, 8.681, 0.388], [4.794, 9.308, 6.71], [9.15, 3.712, 1.945], [8.964, 6.929, 9.259], [0.298, 3.518, 4.524], [1.87, 4.272, 1.022], [9.585, 2.47, 8.63], [5.701, 1.772, 9.137], [5.911, 7.214, 5.736], [3.173, 0.706, 4.114], [6.594, 6.508, 9.437], [4.207, 6.699, 9.084], [4.911, 0.24, 4.013], [5.639, 0.642, 5.59], [5.527, 2.423, 7.37], [8.388, 3.406, 6.666], [7.66, 4.151, 9.199], [1.108, 8.085, 6.066], [7.115, 1.905, 8.017], [3.631, 8.672, 4.303], [5.974, 5.59, 4.009], [7.553, 4.518, 3.926], [6.723, 0.439, 9.083], [3.615, 8.279, 6.015], [5.439, 4.846, 8.002], [1.838, 6.568, 9.555], [0.51, 8.509, 0.996], [2.385, 9.363, 5.403], [7.76, 0.301, 7.806], [1.094, 3.81, 6.872], [9.209, 9.1, 2.469], [2.905, 1.396, 5.742], [1.738, 5.056, 2.949], [0.409, 6.203, 1.779], [4.422, 1.361, 6.607], [3.163, 0.133, 6.92], [5.134, 8.579, 5.157], [6.635, 8.902, 7.216]], "H": [[5.332, 6.67, 2.306], [1.734, 3.156, 0.776], [4.234, 1.656, 1.551], [8.878, 9.54, 7.835], [2.093, 2.241, 5.868], [3.402, 7.209, 6.45], [2.321, 3.894, 4.573], [9.525, 8.685, 5.805], [8.985, 0.65, 2.489], [9.553, 2.621, 1.786], [0.265, 6.253, 7.515], [7.643, 1.737, 1.48], [2.565, 1.104, 3.165], [0.774, 2.467, 4.211], [5.523, 3.327, 2.889], [6.268, 3.889, 1.586], [5.373, 8.915, 7.738], [1.504, 8.959, 3.255], [2.522, 9.583, 7.88], [1.185, 8.124, 7.242], [2.975, 3.444, 2.553], [3.387, 7.917, 3.418], [9.074, 1.002, 0.412], [8.104, 5.811, 6.04], [8.011, 1.37, 5.679], [0.197, 0.845, 5.159], [2.218, 7.19, 2.624], [7.693, 5.059, 1.316], [4.429, 5.247, 0.786], [4.498, 2.777, 4.447], [7.219, 8.68, 3.321], [3.337, 3.486, 8.103], [5.474, 0.279, 2.976], [1.012, 4.817, 8.941], [7.414, 3.465, 6.069], [8.312, 2.7, 3.607], [4.162, 6.358, 3.357], [8.878, 6.367, 2.121]], "N": [[1.665, 9.26, 0.681], [2.046, 4.893, 6.756], [4.153, 9.393, 0.415], [0.208, 1.458, 9.554], [5.502, 5.912, 5.406], [9.598, 3.612, 6.008], [1.927, 5.143, 9.256], [8.236, 3.074, 8.199], [6.893, 7.534, 6.78], [6.604, 5.162, 8.838], [2.987, 7.315, 9.529], [1.567, 4.553, 4.364], [7.76, 7.153, 0.344], [4.941, 5.915, 2.869], [0.582, 8.708, 3.609], [8.079, 4.202, 0.927], [1.143, 2.988, 8.034], [9.012, 6.563, 7.911], [5.344, 3.557, 1.886], [5.48, 3.857, 6.948], [4.194, 5.57, 8.214], [2.728, 1.675, 9.382], [1.452, 6.554, 2.821], [7.911, 8.211, 2.734], [1.093, 6.843, 5.282], [0.573, 7.068, 0.477], [6.668, 9.345, 0.829], [5.406, 7.299, 9.557], [2.94, 4.398, 2.183], [6.256, 4.079, 4.373], [7.436, 5.892, 3.638], [8.678, 3.651, 3.523], [0.661, 4.727, 1.838]]}}, "structure_relaxed_by_dft": {"cubic_cell_side_angstrom": 9.624, "positions_angstrom": {"B": [[7.527, 8.263, 1.285], [1.639, 5.572, 5.498], [2.489, 2.688, 8.515], [5.718, 4.503, 5.67], [7.988, 6.59, 6.87], [6.614, 1.289, 1.162], [7.101, 1.117, 6.404], [1.558, 0.979, 0.221], [8.445, 6.869, 3.36], [4.378, 4.818, 1.85], [4.109, 1.24, 0.225], [2.867, 5.02, 7.945], [0.604, 9.377, 5.012], [2.953, 8.67, 0.382], [0.493, 7.16, 3.916], [5.264, 2.216, 1.231], [4.39, 1.66, 4.856], [5.359, 8.662, 0.417], [4.792, 9.293, 6.733], [9.138, 3.698, 1.942], [8.953, 6.939, 9.251], [0.311, 3.49, 4.496], [1.851, 4.282, 0.992], [9.62, 2.46, 8.626], [5.721, 1.792, 9.183], [5.915, 7.207, 5.677], [3.162, 0.686, 4.116], [6.586, 6.506, 9.414], [4.194, 6.685, 9.11], [4.888, 0.177, 4.008], [5.642, 0.58, 5.583], [5.576, 2.415, 7.336], [8.422, 3.424, 6.668], [7.659, 4.15, 9.185], [1.098, 8.069, 6.071], [7.135, 1.925, 7.998], [3.59, 8.644, 4.332], [5.965, 5.59, 3.987], [7.551, 4.502, 3.902], [6.769, 0.537, 9.142], [3.576, 8.272, 6.054], [5.43, 4.86, 7.964], [1.82, 6.581, 9.552], [0.55, 8.509, 1.066], [2.363, 9.373, 5.437], [7.778, 0.311, 7.84], [1.125, 3.767, 6.845], [9.235, 9.085, 2.45], [2.912, 1.408, 5.743], [1.735, 5.052, 2.935], [0.389, 6.197, 1.773], [4.444, 1.36, 6.608], [3.158, 0.16, 6.943], [5.085, 8.538, 5.168], [6.759, 8.924, 7.104]], "H": [[5.231, 6.713, 2.322], [1.7, 3.187, 0.697], [4.223, 1.644, 1.608], [8.92, 9.592, 7.877], [2.127, 2.287, 5.825], [3.347, 7.216, 6.518], [2.332, 3.892, 4.548], [9.505, 8.679, 5.819], [9.03, 0.637, 2.439], [9.544, 2.606, 1.784], [0.262, 6.224, 7.527], [7.668, 1.679, 1.534], [2.547, 1.08, 3.164], [0.808, 2.454, 4.138], [5.558, 3.43, 2.917], [6.246, 3.925, 1.551], [5.456, 8.918, 7.716], [1.514, 8.958, 3.266], [2.506, 9.612, 7.899], [1.166, 8.109, 7.252], [2.968, 3.439, 2.504], [3.309, 7.849, 3.502], [9.097, 1.054, 0.458], [8.074, 5.714, 6.081], [7.984, 1.485, 5.682], [0.181, 0.839, 5.186], [2.229, 7.185, 2.63], [7.676, 5.044, 1.329], [4.411, 5.286, 0.769], [4.546, 2.737, 4.411], [7.254, 8.726, 3.32], [3.378, 3.421, 8.114], [5.443, 0.184, 2.965], [1.008, 4.827, 8.899], [7.449, 3.645, 6.111], [8.308, 2.68, 3.6], [4.116, 6.314, 3.404], [8.849, 6.415, 2.05]], "N": [[1.686, 9.263, 0.736], [2.056, 4.881, 6.73], [4.149, 9.382, 0.466], [0.243, 1.471, 9.579], [5.495, 5.901, 5.395], [0.013, 3.545, 5.981], [1.916, 5.16, 9.225], [8.277, 3.087, 8.191], [6.968, 7.554, 6.652], [6.593, 5.161, 8.822], [2.978, 7.307, 9.568], [1.575, 4.552, 4.347], [7.747, 7.17, 0.331], [4.895, 5.921, 2.873], [0.589, 8.706, 3.616], [8.064, 4.191, 0.922], [1.18, 2.961, 8.02], [9.009, 6.559, 7.911], [5.332, 3.599, 1.893], [5.473, 3.857, 6.927], [4.187, 5.591, 8.19], [2.757, 1.667, 9.429], [1.454, 6.551, 2.803], [7.913, 8.223, 2.716], [1.085, 6.831, 5.281], [0.561, 7.078, 0.471], [6.629, 9.335, 0.842], [5.399, 7.294, 9.563], [2.923, 4.4, 2.148], [6.243, 4.069, 4.338], [7.431, 5.876, 3.593], [8.677, 3.635, 3.519], [0.645, 4.725, 1.83]]}}, "run_times": ["melt and quenches on learned NEPs in LAMMPS, and an anneal on PET-MAD-S 1.6, 6 runs (124 to 128 atoms): 4,509 to 8,427 s each on 4 vCPUs (AMD EPYC, Intel Xeon).", "r²SCAN+rVV10 relaxation in VASP, 6 runs (124 to 128 atoms): 323 to 902 s each on 16 vCPUs (AMD EPYC, Intel Xeon).", "r²SCAN response to a field in VASP, 4 runs (124 to 128 atoms): 588 to 1,208 s each on 16 vCPUs (AMD EPYC).", "r²SCAN+rVV10 force constants in VASP, 3 runs (126 to 128 atoms): 533 to 1,101 s each on 16 vCPUs (AMD EPYC).", "r²SCAN+rVV10 elastic constants in VASP, 5 runs (124 to 128 atoms): 646 to 1,423 s each on 16 vCPUs (AMD EPYC).", "HSE06 levels in VASP, 4 runs (124 to 128 atoms): 36 to 88 s each on 16 vCPUs (AMD EPYC, Intel Xeon).", "r²SCAN optical spectrum in VASP, 4 runs (124 to 128 atoms): 302 to 369 s each on 16 vCPUs (AMD EPYC, Intel Xeon).", "r²SCAN+rVV10 force constants in VASP, with no result: 423 s on 16 vCPUs (Intel Xeon).", "r²SCAN+rVV10 elastic constants in VASP, with no result: 490 s on 16 vCPUs (AMD EPYC)."]}